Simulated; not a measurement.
{"formula": "As2O3", "space_group": "P2_1/c", "property": "Seebeck coefficient against doping and temperature", "of": {"carriers": "holes"}, "method": {"name": "Boltzmann equation at a constant relaxation time, on r²SCAN's bands with spin–orbit coupling and without rVV10", "program": "The DFT code and BoltzTraP2 26.3.1", "known_error": "In our only tests with gaps over 1 eV in r²SCAN, on three oxides and TiCoSb, whose gaps reach 2.2 eV, it fell short of all 14 measured coefficients, typically by a third. Our checks add no k-points between the lines that a note describes, so a value can occasionally be off by several times what they show, above all where many bands cross near an edge, as in a supercell."}, "notes": ["Each mass is that of one parabolic band with as many holes and the same conductivity or Seebeck coefficient.", "The values without an axis are for grains of all orientations side by side. In so low a symmetry the axes are the conductivity's principal ones, which are found anew at each doping and temperature.", "While one sign of carrier conducts, the coefficient depends on how the relaxation time changes with energy, and not on its length. The second set of values has scattering in proportion to the density of states, which in doped crystals missed measurements by more, nearly always falling short, and sometimes had the wrong sign.", "The highest power factor is sought among the dopings of 10¹⁷ to 10²¹ per cm³ that give the coefficient the carriers' own sign, and leave the Fermi level within 0.5 eV of the gap.", "Doping only moves the Fermi level in the static crystal's bands, which is crude at 10²¹ per cm³. Phonon drag and polarons are left out, and whether the crystal can be so doped or so heated isn't calculated.", "The remaining notes are on the crystal's structure and ground state.", "A real form can lie above another if it is made at high pressure or temperature. DFT can also misrank two forms, as r²SCAN puts rutile above anatase, and hcp Co above bcc.", "The gap in r²SCAN+rVV10 is typically 20 to 30% too narrow, by our tests."], "caution": "The crystal's structure or ground state is in some doubt; see the notes after the results.", "values": {"net_doping_per_cm3": [1e+18, 1e+19, 1e+20, 1e+21], "seebeck_coefficient_microvolt_per_K": {"300 K": [564, 367, 181, 54], "600 K": [657, 459, 265, 98], "900 K": [707, 509, 313, 130]}, "seebeck_coefficient_with_scattering_by_density_of_states_microvolt_per_K": {"300 K": [513, 316, 135, 28], "600 K": [602, 404, 212, 63], "900 K": [655, 457, 262, 92]}, "seebeck_coefficient_by_axis_microvolt_per_K": {"best conducting": {"300 K": [566, 369, 184, 61], "600 K": [664, 466, 272, 106], "900 K": [716, 518, 321, 138]}, "second": {"300 K": [558, 361, 175, 56], "600 K": [652, 455, 263, 97], "900 K": [707, 508, 312, 128]}, "third": {"300 K": [567, 370, 183, 36], "600 K": [650, 452, 255, 79], "900 K": [690, 492, 295, 113]}}, "conductivity_over_relaxation_time_1e18_per_ohm_m_s": {"300 K": [0.016, 0.16, 1.6, 14], "600 K": [0.015, 0.15, 1.5, 13], "900 K": [0.013, 0.13, 1.3, 12]}, "conductivity_over_relaxation_time_by_axis_1e18_per_ohm_m_s": {"best conducting": {"300 K": [0.021, 0.21, 2.1, 19], "600 K": [0.02, 0.2, 2.0, 19], "900 K": [0.019, 0.19, 1.9, 18]}, "second": {"300 K": [0.015, 0.15, 1.4, 12], "600 K": [0.013, 0.13, 1.3, 11], "900 K": [0.012, 0.12, 1.2, 10]}, "third": {"300 K": [0.012, 0.12, 1.2, 8.9], "600 K": [0.011, 0.11, 1.1, 8.1], "900 K": [0.0095, 0.095, 0.92, 7.3]}}, "fermi_level_below_the_valence_band_top_eV": {"300 K": [-0.1, -0.04, 0.03, 0.18], "600 K": [-0.27, -0.15, -0.02, 0.17], "900 K": [-0.45, -0.27, -0.09, 0.15]}, "conductivity_mass_in_electron_masses": {"300 K": [1.7, 1.7, 1.8, 2.1], "600 K": [1.9, 1.9, 1.9, 2.2], "900 K": [2.1, 2.1, 2.1, 2.4]}, "seebeck_mass_in_electron_masses": {"300 K": [1.7, 1.7, 1.8, 1.8], "600 K": [1.8, 1.8, 1.8, 1.8], "900 K": [1.7, 1.7, 1.7, 1.7]}, "highest_power_factor_over_relaxation_time_1e10_W_per_m_K2_s": {"300 K": 5.5, "600 K": 14, "900 K": 21}, "doping_at_that_power_factor_per_cm3": {"300 K": 2e+20, "600 K": 4e+20, "900 K": 6e+20}, "seebeck_coefficient_at_that_power_factor_microvolt_per_K": {"300 K": 129, "600 K": 151, "900 K": 164}, "gap_of_these_bands_eV": 3.67}, "structure": {"cell": {"a": 8.027, "b": 4.553, "c": 10.67, "beta": 124.91}, "sites": [["As", "4e", 0.0542, 0.2282, 0.3755], ["As", "4e", 0.4208, 0.673, 0.3057], ["O", "4e", 0.0958, 0.611, 0.8145], ["O", "4e", 0.1675, 0.6377, 0.1314], ["O", "4e", 0.4606, 0.0525, 0.2865]], "relaxed_in": "r²SCAN+rVV10", "starting_structure": "a measured one from the Crystallography Open Database"}, "ground_state": {"method": "r²SCAN+rVV10", "program": "dft", "energy_above_hull_meV_per_atom": 7, "magnetic_order": "none"}, "notes_on_the_results": {"notes": ["The bands have a gap of 3.67 eV, against a gap of 3.68 eV without spin–orbit coupling.", "Within 0.3 eV of their top, the valence bands have maxima at Γ (one valley).", "The sums count the calculated bands' states within 1.2 eV of the band edges, with BoltzTraP2's limit on the Fermi function's argument (fd._FD_XMAX) set to 60. For the second set, our script finds the mean squared velocity at each energy in bins of 0.005 meV, on up to eight randomly shifted k-meshes.", "BoltzTraP2 interpolated the bands from 624 k-points that symmetry leaves distinct, and misses further points near the edges by about 1 meV. The crystal's lattice planes lie up to 8.7 Å apart, so each k-point near a band edge was put on a line of 12 across the zone, at right angles to those planes. As a check, the sums were repeated with lines of half as many, and with a Fourier series that is smoother from one line to the next, each time with other random shifts. That changes the given tables of Seebeck coefficients and conductivities by 5% or less, with a coefficient's size taken as at least 86 μV/K and at most 500.", "The remaining notes are on the crystal's structure and ground state.", "The crystal lies 7 meV per atom above another structure of this formula, a measured one (COD 9009693) in space group P2_1/c too but with its atoms arranged differently."]}, "run_times": {"this_property": ["r²SCAN single point, 2 runs (20 atoms): 7 s (32 k-points) and 23 s (120 k-points) on 4 vCPUs.", "r²SCAN single point with band energies (20 atoms, 32 k-points, bands at 93 k-points): 8 s on 16 vCPUs (AMD EPYC).", "r²SCAN single point with band energies (20 atoms, 32 k-points, bands at 28 k-points): 29 s on 4 vCPUs (Intel Xeon Platinum 8488C).", "r²SCAN+SOC single point with band energies, 4 runs (20 atoms, 32 k-points): from 14 s (bands at 12 k-points) to 78 s (bands at 116 k-points) on 16 vCPUs (AMD EPYC), summing to 3.1 min.", "r²SCAN+SOC single point with band energies, 2 runs (20 atoms, 32 k-points): 3.0 min (bands at 193 k-points) and 5.2 min (bands at 192 k-points) on 16 vCPUs (Intel Xeon).", "BoltzTraP2, band interpolation and Boltzmann transport, 3 runs (20 atoms, 11 bands): from 17 s (624 irreducible k-points) to 19 s (340 irreducible k-points) on 4 vCPUs (AMD EPYC), summing to 54 s.", "BoltzTraP2, band interpolation and search for valleys (20 atoms, 11 bands, 245 irreducible k-points): 4 s on 4 vCPUs (AMD EPYC).", "Together these used 3.2 vCPU-hours."]}}